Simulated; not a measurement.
{"formula": "Zr3Fe", "space_group": "C2/m", "property": "orbital make-up of the electronic states", "method": {"name": "r²SCAN, with Löwdin's projections of the states", "program": "our DFT code", "known_error": "In our tests on 61 crystals, our DFT code and VASP agreed within 0.05 eV on a centre and 1 point on a share nine times in ten, but another choice of orbitals often changes a share by 10 to 60% of itself, and typically moves a centre by 0.1 eV, or by 0.3 for an early metal's d and 0.7 for a metal's p."}, "notes": ["Our DFT code projects the states on free atoms' orbitals, made orthogonal by Löwdin's method, and our own script averages over energy, so counts and shares are approximate.", "A shell's centre is the mean energy of the middle 80% of its filled states, over all its element's atoms, and its marks are the means around their 10% and 90% points. Its count includes its share of the bonds, so a formally empty shell has one too.", "Energies are from the Fermi level, and states are counted down to −12 eV, or −17 for Zr 4d. A shell may have gaps between its marks, so its centre is a mean and needn't be a level. Weight in a distant band can pull a mark far out, and the centre too.", "Densities of states are of both spins, and are converged to about 5%, except beside narrow peaks and in dips. Those at the Fermi level are averaged over about 0.1 eV, so beside a steep edge they take in its tail.", "The rest of the states lies in shells that aren't named, such as most elements' outer s, or in no orbital, as between the atoms. Most metals' empty p shells aren't projected on, so their neighbours' counts and shares take in part of that weight.", "The remaining notes are on the crystal's structure and ground state.", "r²SCAN puts the magnetic metals Cr, Fe and Co too low in energy beside many of their compounds, so one that has been made can seem unstable, most of all where that element is among its competing phases.", "r²SCAN can give a metal moments that are too large, or that the real one lacks, and can choose the wrong order."], "caution": "The crystal's structure or ground state is in some doubt; see the notes after the results.", "values": {"filled_shells": {"Zr 4d": {"electrons_per_atom": 3.1, "centre_eV": -1.6, "lower_mark_eV": -3.2, "upper_mark_eV": -0.3}, "Fe 3d": {"electrons_per_atom": 6.9, "centre_eV": -2.01, "lower_mark_eV": -3.1, "upper_mark_eV": -0.7}}, "states_at_the_fermi_level_per_eV_per_atom": 0.96, "mean_states_per_eV_per_atom_in_ranges_from_the_fermi_level": {"−1.5 to 0 eV": 1.26, "−0.3 to 0 eV": 0.91, "0 to 0.3 eV": 1.08, "0 to 1.5 eV": 1.06}, "shares_at_the_fermi_level_percent": {"Zr 4d": 70, "Fe 3d": 15, "the rest": 15}, "states_at_the_fermi_level_per_eV_per_atom_of_its_element": {"Zr 4d": 0.89, "Fe 3d": 0.57}}, "structure": {"cell": {"a": 11.043, "b": 3.307, "c": 8.854, "beta": 91.85}, "sites": [["Zr", "4i", 0.0718, 0, 0.2599], ["Zr", "4i", 0.3594, 0, 0.4363], ["Zr", "4i", 0.3662, 0, 0.0535], ["Fe", "4i", 0.238, 0, 0.7635]], "relaxed_in": "r²SCAN", "starting_structure": "a measured one from the Crystallography Open Database"}, "ground_state": {"method": "r²SCAN", "program": "our DFT code", "energy_above_hull_meV_per_atom": 77, "magnetic_order": "antiferromagnetic"}, "notes_on_the_results": {"notes": ["Within 1.5 eV of the Fermi level the density of states, per eV and atom and averaged over about 0.1 eV, is highest (1.70) at −0.75 eV. Within 1.5 eV of the Fermi level it is lowest (0.90) at −0.20 eV.", "The remaining notes are on the crystal's structure and ground state.", "The crystal's relaxation began in space group Cmcm with 8 atoms in the primitive cell, and didn't keep that symmetry.", "Against the structure on which the magnetic orders were first compared, the lowest one's relaxation strains the crystal by up to 1.6% and shifts atoms by up to 0.12 Å."]}, "run_times": {"this_property": ["Our DFT code, r²SCAN single point with density of states (16 atoms, 11×11×11 k-mesh, 21×21×21 k-mesh for the density of states, spin-polarised): 11 min on 16 vCPUs (AMD EPYC)."]}}